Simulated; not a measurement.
{"formula": "C10H8Cl2HgN2S2", "space_group": "C2/c", "property": "band gap", "method": {"name": "HSE06, without phonons or spin–orbit coupling, but for the values that name the coupling", "program": "dft"}, "notes": ["The change that spin–orbit coupling makes to the gap is from HSE06 made self-consistent with it.", "Coordinates of k are in the reciprocal axes of the conventional cell."], "structure": {"cell": {"a": 12.915, "b": 9.46, "c": 11.171, "beta": 92.19}, "sites": [["N", "8f", 0.024, 0.1663, 0.0876], ["H", "8f", 0.1109, 0.3041, 0.6473], ["H", "8f", 0.1216, 0.1251, 0.4859], ["H", "8f", 0.171, 0.2223, 0.15], ["H", "8f", 0.1949, 0.4076, -0.0026], ["Hg", "4e", 0, -0.0019, 0.25], ["C", "8f", 0.0434, 0.3704, 0.9115], ["C", "8f", 0.0466, 0.29, 0.5834], ["C", "8f", 0.0526, 0.1898, 0.4935], ["C", "8f", 0.1103, 0.2439, 0.0825], ["C", "8f", 0.1235, 0.3472, -0.0032], ["S", "8f", 0.0652, 0.5021, 0.8034], ["Cl", "8f", 0.1796, 0.0484, 0.7898]], "relaxed_in": "r²SCAN+rVV10", "starting_structure": "a measured one from the Crystallography Open Database"}, "values": {"band_gap_eV": 4.41, "gap_type": "indirect, but nearly direct", "valence_top_at": "zone-boundary point k = (0, 0, 0.5)", "conduction_bottom_at": "zone-boundary point k = (0.5, 0.5, 0)", "least_direct_gap_eV": 4.43, "least_direct_gap_at": "Γ", "band_gap_with_spin_orbit_eV": 4.4, "least_direct_gap_with_spin_orbit_eV": 4.43}, "ground_state": {"method": "r²SCAN+rVV10", "program": "dft", "energy_above_hull_meV_per_atom": 288, "band_gap_eV": 3.58, "band_gap_with_spin_orbit_eV": 3.57, "magnetic_order": "none"}, "notes_on_the_results": {"on_the_method": {"known_error": "In our tests on crystals other than halides to which it gave 4 to 6 eV, HSE06 missed 14 measured band gaps by 0.4 eV on average, nearly always too narrow, and 28 edges of absorption by as much, either way."}}, "run_times": {"this_property": ["HSE06 single point with band energies, 2 runs (50 atoms): 39 s (9 k-points, bands at 3 k-points) and 44 s (8 k-points, bands at 4 k-points) on 16 vCPUs (AMD EPYC).", "HSE06+SOC single point with band energies (50 atoms, 9 k-points, bands at 3 k-points): 11 min on 8 vCPUs (AMD EPYC).", "Together these used 1.8 vCPU-hours."]}}